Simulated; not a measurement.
{"formula": "EuNi4B", "space_group": "P6/mmm", "property": "orbital make-up of the electronic states", "method": {"name": "r²SCAN, with Löwdin's projections of the states", "program": "our DFT code", "known_error": "In our tests on 61 crystals, our DFT code and VASP agreed within 0.05 eV on a centre and 1 point on a share nine times in ten, but another choice of orbitals often changes a share by 10 to 60% of itself, and typically moves a centre by 0.1 eV, or by 0.3 for an early metal's d and 0.7 for a metal's p."}, "notes": ["Our DFT code projects the states on free atoms' orbitals, made orthogonal by Löwdin's method, and our own script averages over energy, so counts and shares are approximate.", "A shell's centre is the mean energy of the middle 80% of its filled states, over all its element's atoms, and its marks are the means around their 10% and 90% points. Its count includes its share of the bonds, so a formally empty shell has one too.", "Energies are from the Fermi level, and states are counted down to −12 eV, or −17 for Eu 5d and B 2p. A shell may have gaps between its marks, so its centre is a mean and needn't be a level. Weight in a distant band can pull a mark far out, and the centre too.", "Densities of states are of both spins, and are converged to about 5%, except beside narrow peaks and in dips. Those at the Fermi level are averaged over about 0.1 eV, so beside a steep edge they take in its tail.", "The rest of the states lies in shells that aren't named, such as most elements' outer s, or in no orbital, as between the atoms. Most metals' empty p shells aren't projected on, so their neighbours' counts and shares take in part of that weight.", "The d shell of Eu is wide enough to take in part of the neighbours' states, so its weight in the filled states and at the Fermi level can be too high.", "These states are calculated without spin–orbit coupling, which would split Eu 4f.", "The remaining notes are on the crystal's structure and ground state.", "r²SCAN puts Eu's filled 4f levels too high, which narrows the gap of a compound of divalent Eu or closes it, and its volume can be 5% too small. It also binds trivalent Eu too weakly, by about 0.6 eV for each Eu atom beyond its usual error, in our test against measurement.", "r²SCAN can choose the wrong magnetic order in a metal."], "structure": {"cell": {"a": 5.041, "c": 6.825}, "sites": [["Eu", "1a", 0, 0, 0], ["Eu", "1b", 0, 0, 0.5], ["Ni", "2c", "1/3", "2/3", 0], ["Ni", "6i", 0.5, 0, 0.2945], ["B", "2d", "1/3", "2/3", 0.5]], "relaxed_in": "r²SCAN", "starting_structure": "a calculated one from the Materials Project"}, "values": {"filled_shells": {"Eu 5d": {"electrons_per_atom": 2.2, "centre_eV": -3.04, "lower_mark_eV": -7.0, "upper_mark_eV": -0.9}, "Eu 4f": {"electrons_per_atom": 6.7, "centre_eV": -0.4, "lower_mark_eV": -1.0, "upper_mark_eV": -0.1}, "Ni 3d": {"electrons_per_atom": 8.8, "centre_eV": -1.93, "lower_mark_eV": -3.7, "upper_mark_eV": -0.5}, "B 2p": {"electrons_per_atom": 2.6, "centre_eV": -4.25, "lower_mark_eV": -6.2, "upper_mark_eV": -1.5}}, "states_at_the_fermi_level_per_eV_per_atom": 0.97, "mean_states_per_eV_per_atom_in_ranges_from_the_fermi_level": {"−1.5 to 0 eV": 2.35, "−0.3 to 0 eV": 2.6, "0 to 0.3 eV": 0.51, "0 to 1.5 eV": 0.45}, "shares_at_the_fermi_level_percent": {"Eu 4f": 49, "Ni 3d": 39, "B 2p": 3, "Eu 5d": 3, "the rest": 6}, "states_at_the_fermi_level_per_eV_per_atom_of_its_element": {"Eu 5d": 0.18, "Eu 4f": 2.88, "Ni 3d": 0.57, "B 2p": 0.18}}, "ground_state": {"method": "r²SCAN", "program": "our DFT code", "energy_above_hull_meV_per_atom": 0, "magnetic_order": "ferromagnetic"}, "notes_on_the_results": {"notes": ["Within 1.5 eV of the Fermi level the density of states, per eV and atom and averaged over about 0.1 eV, is highest (3.47) at −0.25 eV. It stays above half of that from −0.88 to −0.08 eV. Within 1.5 eV of the Fermi level it is lowest (0.31) at +1.10 eV.", "The remaining notes are on the crystal's structure and ground state.", "One structure of this formula that might lie lower, EuNi₄B (structure by analogy, space group Imma, with 36 atoms in its primitive cell), went uncalculated, so the energy above the hull may be too low."]}, "run_times": {"this_property": ["Our DFT code, r²SCAN single point with density of states, 2 runs (12 atoms, 2,250-point k-mesh for the density of states, spin-polarised): 48 s (320 k-points) and 85 s (1,152 k-points) on 16 vCPUs (AMD EPYC)."]}}